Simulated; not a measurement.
{"material": "amorphous HfAl₂O₅", "defect": "Y in place of Hf", "method": "These results are calculated by density functional theory, in the hybrid HSE06 unless a key names another functional. The film is modelled by 6 periodic cells, with no surface, which were chosen from 8 for a low energy and a wide gap. First the learned potential PET-MAD-S 1.6 quenched them from the melt at about 70 K/ps, with springs to keep hot anions from pairing. r²SCAN then aged each by keeping whichever of over 100 local disturbances lowered it, and r²SCAN+rVV10 relaxed it to zero stress. Plain r²SCAN then relaxed its atoms once more. Each site is a random Hf atom of a cell. The film only relaxes about the defect, and isn't melted or annealed with it, so an impurity that was there during growth may be bonded otherwise. Our plane-wave PAW DFT code relaxed each charge at fixed volume and spin, first in r²SCAN (500 eV) from distorted starts and from the neighbouring charges' structures, and then in HSE06 (450 eV) from the best of those, at the k-point (¼, ¼, ¼), with Γ too for the band edges. Spin–orbit coupling and zero-point motion are left out. Charged cells have Kumagai and Oba's correction, and vertical levels that of Gake et al., both in our own code, with the film's dielectric constants from perturbation theory in r²SCAN, at Γ in one to three of its cells.", "known_error": "In our tests, mostly on vacancies, H and main-group guests in oxides and nitrides, a site's thermodynamic level in HSE06 moved by 0.05 eV in VASP at the same structures (root mean square), by 0.2 in a cell four times as large, and by 0.2 with 60% more starts, which moved a mean of six sites by 0.1. Most hardly moved, and a few by 1 eV or more. Those starts moved HSE06's vertical levels by 0.4 eV, and formation energies in both HSE06 and r²SCAN by 0.2, apart from two sites in Si₃N₄. Where we compared them, HSE06's gaps of such cells lay from about 1.5 eV under measured ones (SiO₂ and AlN) to about 1 over (Nb₂O₅), so whether a level near an edge is in a real film's gap isn't settled.", "check_against_measurements": "In HSE06, eleven vertical levels in amorphous oxides were 0.9 eV from measured absorption, photoemission and detrapping energies (root mean square), which misses our bar of 0.6, though an absorption also has the attraction that these leave out. The error in a change was 1.2 eV, against 2.1 for predicting none. HSE06's thermodynamic levels in two silicate glasses failed against redox potentials in melts: under 80% of pairs were in order, and changes were worse than predicting none. A melt compensates each charge and these cells don't, and the errors follow the defect's charge, by about 1 eV for each unit.", "definitions": "A level is the Fermi level at which two relaxed charges are equal in energy, whatever barrier lies between them. A vertical level keeps the atoms of its first charge, and has no attraction between electron and hole. Each method's edges are its own highest filled and lowest empty levels of the same cell with nothing added. They can be tail states, and they and the film's own traps can lie on the miscoordinated atoms that a fast quench leaves. U is the level at which a charge gains an electron less that at which it loses one. It is given only at sites where every carrier is on or beside the defect, and the spin on the Y changes in both steps with no bond between anions made or broken, so its mean needn't be the difference of the mean levels. A carrier counts as spread if under about half of it lies in a sphere of 15 atoms' volume. So small a cell can't hold a shallow, hydrogen-like state. A state with no unpaired electron is spin-restricted. Each method has its own state of each charge, which is the lowest that it found, except that one with a spread carrier has to be 0.7 eV lower to count, and one with a carrier trapped elsewhere 0.5 eV. Charges that weren't tried can be lower, as the film itself can trap further carriers. A bond is any contact within 0.45 Å of the covalent radii's sum that no third atom bridges at over 80°. Formation energies have the Fermi level at the method's own valence edge, and exchange atoms with hcp Y and hcp Hf. They leave out what the glass itself gained, where undoing the defect shows a gain. If the Y held all the change, its formal valence would be the charge plus 4. An atom's spin or share is that in its Voronoi cell.", "charges_tried": ["0", "−1"], "site": "5 of 6", "place_angstrom": [8.48, 2.88, 8.6], "bonds_of_the_Hf_that_was_there_in_r2scan": "O at 1.90, O at 2.04, O at 2.04, O at 2.13, O at 2.15, O at 2.65 Å", "the_host_cells_atoms_by_number_of_bonds_in_r2scan": {"Al": {"4": 15, "5": 12, "6": 1}, "Hf": {"5": 1, "6": 10, "7": 3}, "O": {"2": 6, "3": 56, "4": 8}}, "structure_before_relaxing_made_from_the_r2scan_host": {"lattice_angstrom": [[10.618, 0.159, -0.004], [0.159, 11.308, 0.23], [-0.005, 0.229, 10.898]], "positions_angstrom": {"Al1": [0.99, 9.96, 5.15], "Al2": [2.52, 11.26, 3.13], "Al3": [4.6, 9.72, 4.42], "Al4": [9.24, 10.96, 9.61], "Al5": [4.25, 2.27, 3.97], "Al6": [3.45, 5.4, 7.94], "Al7": [0.37, 10.29, 1.71], "Al8": [7.95, 9.86, 1.03], "Al9": [1.33, 5.86, 6.26], "Al10": [2.02, 4.98, 10.68], "Al11": [8.77, 0.58, 6.3], "Al12": [4.76, 6.37, 10.6], "Al13": [8.96, 1.45, 0.62], "Al14": [5.3, 5.09, 2.77], "Al15": [1.32, 0.73, 10.4], "Al16": [6.18, 1.04, 2.01], "Al17": [0.28, 8.64, 10.12], "Al18": [4.34, 3.21, 1.13], "Al19": [1.11, 1.17, 5.49], "Al20": [1.08, 3.37, 8.15], "Al21": [9.32, 8.65, 3.55], "Al22": [3.36, 9.65, 9.55], "Al23": [10.14, 5.83, 8.77], "Al24": [3.46, 7.29, 4.1], "Al25": [6.49, 0.38, 4.96], "Al26": [2.28, 7.64, 0.85], "Al27": [2.99, 8.5, 6.92], "Al28": [2.62, 1.19, 8.22], "Hf29": [7.99, 7.47, 10.2], "Hf30": [9.93, 8.75, 7.07], "Hf31": [6.82, 5.94, 7.63], "Hf32": [9.13, 1.92, 3.62], "Hf33": [6.51, 9.34, 7.4], "Hf34": [1.32, 2.82, 2.35], "Hf35": [6.52, 7.05, 4.59], "Hf36": [5.72, 0.67, 9.84], "Hf37": [5.57, 2.73, 7.17], "Hf38": [5.12, 9.12, 1.51], "Hf39": [1.18, 5.87, 3.1], "Hf40": [9.1, 4.32, 5.71], "Hf41": [8.8, 5.41, 2.33], "O42": [9.84, 7.03, 2.91], "O43": [-0.4, 8.75, 5.03], "O44": [10.76, 5.18, 5.09], "O45": [4.16, 9.29, 8.01], "O46": [4.97, 4.94, 0.99], "O47": [6.89, 5.74, 3.03], "O48": [3.45, 5.52, 9.72], "O49": [10.42, 11.64, 10.9], "O50": [6.49, 10.65, 1.79], "O51": [8.18, 5.79, 0.59], "O52": [8.33, 10.14, 6.82], "O53": [2.52, 7.51, 2.63], "O54": [5.89, 7.5, 6.52], "O55": [1.64, 2.17, 9.41], "O56": [6.76, 1.24, 6.45], "O57": [10.59, 6.75, 7.27], "O58": [5.05, 4.78, 7.62], "O59": [10.23, 1.65, 1.87], "O60": [4.64, 5.96, 4.13], "O61": [2.31, 4.28, 3.22], "O62": [3.49, 8.68, 5.24], "O63": [6.07, 6.77, 9.51], "O64": [2.81, 6.82, 7.22], "O65": [4.97, 3.37, 2.82], "O66": [10.62, 11.42, 5.97], "O67": [7.7, 8.43, 4.06], "O68": [5.77, 10.23, 5.6], "O69": [8.99, 0.97, 8.14], "O70": [7.84, 5.96, 5.76], "O71": [7.95, 7.96, 8.06], "O72": [8.13, 0.37, 4.42], "O73": [9.1, 2.97, 10.39], "O74": [4.14, 7.57, 0.55], "O75": [10.39, 9.83, 8.73], "O76": [0.83, 8.78, 0.91], "O77": [2.26, -0.05, 4.84], "O78": [2.14, 8.4, 9.92], "O79": [8.38, 5.52, 8.87], "O80": [8.55, 3.84, 3.77], "O81": [9.14, 2.3, 5.74], "O82": [1.06, 10.2, 3.36], "O83": [5.16, 8.28, 3.45], "O84": [6.88, 8.38, 0.8], "O85": [0.81, 4.68, 9.48], "O86": [9.29, 9.92, 2.24], "O87": [1.63, 1.9, 6.98], "O88": [1.64, 6.0, 0.91], "O89": [4.33, 1.43, 8.38], "O90": [7.76, 1.75, 1.97], "O91": [5.18, 1.71, 0.68], "O92": [10.57, 4.48, 2.12], "O93": [4.48, 10.43, 10.74], "O94": [1.75, 0.12, 1.15], "O95": [4.0, 10.35, 2.89], "O96": [7.82, 0.41, 10.65], "O97": [10.08, 7.26, 9.83], "O98": [0.55, 2.11, 4.11], "O99": [2.31, 11.07, 9.36], "O100": [10.04, 3.94, 7.63], "O101": [2.12, 4.47, 7.22], "O102": [8.93, 9.39, 10.57], "O103": [7.35, 3.9, 7.08], "O104": [2.63, 3.32, 0.68], "O105": [5.53, 1.03, 3.66], "O106": [4.38, 2.61, 5.63], "O107": [2.01, 6.57, 4.81], "O108": [2.95, 1.66, 2.95], "O109": [6.58, 10.49, 9.0], "O110": [6.56, 2.34, 9.05], "O111": [1.36, 9.09, 6.71], "Y112": [8.48, 2.88, 8.6]}}, "gap_in_hse06_ev": 5.74, "gap_in_r2scan_ev": 4.64, "levels": [{"charges": "0/−1", "above_valence_edge_in_hse06_ev": 0.94, "below_conduction_edge_in_hse06_ev": 4.8, "above_valence_edge_in_r2scan_ev": 0.15, "notes_on_hse06": ["Here the spin changes on the atoms beside the Y, and hardly on the Y itself."]}], "vertical_levels": [{"from_charge": "0", "to_charge": "−1", "above_valence_edge_in_hse06_ev": 2.42, "below_conduction_edge_in_hse06_ev": 3.32}], "states_in_hse06": [{"charge": "0", "unpaired_electrons": 1, "carriers": "on or beside the defect", "lowest_of_the_charges_tried_at_fermi_levels": "below 0.94 eV", "formation_energy_in_r2scan_ev": 2.89, "bonds_of_the_added_Y": "O at 2.15, O at 2.17, O at 2.21, O at 2.25, O at 2.27, O at 2.60, O at 3.00 Å", "atoms_with_most_spin": [{"atom": "O73", "spin": 0.91, "from_the_added_atom_angstrom": 2.3, "bonds": "Al at 1.79, Y at 2.27 Å"}], "other_minima": [{"uncorrected_energy_over_this_in_hse06_ev": -0.18, "unpaired_electrons": 1, "carriers": "some trapped elsewhere in the film"}, {"uncorrected_energy_over_this_in_hse06_ev": 0.42, "unpaired_electrons": 1}], "unpaired_electrons_tried_in_either_method": [1], "starts": {"HSE06": 3, "r²SCAN": 10}, "largest_force_ev_per_angstrom": 0.047, "relaxed_positions_of_atoms_that_moved_over_0.15_angstrom": {"Al7": [0.31, 10.41, 1.82], "Al13": [8.9, 1.22, 0.75], "O59": [10.07, 1.03, 2.06], "O73": [9.37, 2.91, 10.72], "O76": [0.86, 8.92, 0.9], "O94": [1.73, 0.31, 1.18], "O100": [10.11, 4.07, 7.57]}}, {"charge": "−1", "unpaired_electrons": 0, "lowest_of_the_charges_tried_at_fermi_levels": "above 0.94 eV", "formation_energy_in_r2scan_ev": 3.05, "correction_included_in_hse06_ev": 0.22, "bonds_of_the_added_Y": "O at 2.06, O at 2.19, O at 2.25, O at 2.27, O at 2.33, O at 2.55 Å", "unpaired_electrons_tried_in_either_method": [0], "starts": {"HSE06": 1, "r²SCAN": 8}, "largest_force_ev_per_angstrom": 0.015, "relaxed_positions_of_atoms_that_moved_over_0.15_angstrom": {"Al7": [0.2, 10.39, 1.78], "Al13": [8.84, 1.38, 0.72], "O59": [9.96, 0.94, 2.03], "O73": [9.33, 2.94, 10.72], "O86": [9.23, 9.72, 2.23], "O90": [7.66, 1.86, 2.02], "O92": [10.6, 4.33, 2.11], "O94": [1.74, 0.58, 1.21], "O98": [0.53, 2.0, 3.98], "O100": [10.11, 4.07, 7.57], "Y112": [8.54, 3.01, 8.82]}}]}